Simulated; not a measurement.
{"formula": "Sr2Pd4AuSn3", "space_group": "P-4m2", "property": "orbital make-up of the electronic states", "method": {"name": "r²SCAN, with Löwdin's projections of the states", "program": "our DFT code", "known_error": "In our tests on 61 crystals, our DFT code and VASP agreed within 0.05 eV on a centre and 1 point on a share nine times in ten, but another choice of orbitals often changes a share by 10 to 60% of itself, and typically moves a centre by 0.1 eV, or by 0.3 for an early metal's d and 0.7 for a metal's p."}, "notes": ["Our DFT code projects the states on free atoms' orbitals, made orthogonal by Löwdin's method, and our own script averages over energy, so counts and shares are approximate.", "A shell's centre is the mean energy of the middle 80% of its filled states, over all its element's atoms, and its marks are the means around their 10% and 90% points. Its count includes its share of the bonds, so a formally empty shell has one too.", "Energies are from the Fermi level, and states are counted down to −12 eV, or −17 for Sn 5s and Sn 5p. A shell may have gaps between its marks, so its centre is a mean and needn't be a level. Weight in a distant band can pull a mark far out, and the centre too.", "Densities of states are of both spins, and are converged to about 5%, except beside narrow peaks and in dips. Those at the Fermi level are averaged over about 0.1 eV, so beside a steep edge they take in its tail.", "The rest of the states lies in shells that aren't named, such as most elements' outer s, or in no orbital, as between the atoms. Most metals' empty p shells aren't projected on, so their neighbours' counts and shares take in part of that weight.", "The empty d shell of Sr is projected on for the shares, and not for the counts.", "The d shell of Sr is wide enough to take in part of the neighbours' states, so its weight at the Fermi level can be too high.", "These states are calculated without spin–orbit coupling, which would split Au 5d and Sn 5p."], "structure": {"cell": {"a": 4.568, "c": 10.926}, "sites": [["Sr", "2g", 0, 0.5, 0.2565], ["Pd", "1a", 0, 0, 0], ["Pd", "1b", 0.5, 0.5, 0], ["Pd", "2g", 0, 0.5, 0.6367], ["Au", "1c", 0.5, 0.5, 0.5], ["Sn", "1d", 0, 0, 0.5], ["Sn", "2g", 0, 0.5, 0.8765]], "relaxed_in": "r²SCAN", "starting_structure": "a calculated one from the Alexandria database"}, "values": {"filled_shells": {"Pd 4d": {"electrons_per_atom": 9.4, "centre_eV": -3.11, "lower_mark_eV": -4.5, "upper_mark_eV": -1.8}, "Au 5d": {"electrons_per_atom": 9.8, "centre_eV": -4.28, "lower_mark_eV": -5.1, "upper_mark_eV": -2.1}, "Sn 5s": {"electrons_per_atom": 1.5, "centre_eV": -7.56, "lower_mark_eV": -8.8, "upper_mark_eV": -2.1}, "Sn 5p": {"electrons_per_atom": 3.0, "centre_eV": -2.75, "lower_mark_eV": -4.9, "upper_mark_eV": -0.4}}, "states_at_the_fermi_level_per_eV_per_atom": 0.45, "mean_states_per_eV_per_atom_in_ranges_from_the_fermi_level": {"−1.5 to 0 eV": 0.49, "−0.3 to 0 eV": 0.48, "0 to 0.3 eV": 0.47, "0 to 1.5 eV": 0.42}, "shares_at_the_fermi_level_percent": {"Sn 5p": 43, "Pd 4d": 23, "Sr 4d": 17, "Sn 5s": 3, "Au 5d": 2, "the rest": 12}, "states_at_the_fermi_level_per_eV_per_atom_of_its_element": {"Sr 4d": 0.39, "Pd 4d": 0.26, "Au 5d": 0.096, "Sn 5s": 0.048, "Sn 5p": 0.65}}, "ground_state": {"method": "r²SCAN", "program": "our DFT code", "energy_above_hull_meV_per_atom": 34, "magnetic_order": "none"}, "notes_on_the_results": {"notes": ["Within 1.5 eV of the Fermi level the density of states, per eV and atom and averaged over about 0.1 eV, is highest (0.71) at −1.45 eV. Within 1.5 eV of the Fermi level it is lowest (0.33) at −1.15 eV."]}, "run_times": {"this_property": ["Our DFT code, r²SCAN single point with density of states, 2 runs (10 atoms, 256 k-points, 1,350-point k-mesh for the density of states): 44 to 47 s each on 16 vCPUs (AMD EPYC).", "Of these, the runs added for the analysis of the shells (methods run: r²SCAN) used 13 vCPU-minutes.", "Of these, the runs added for the analysis of the Fermi level (methods run: r²SCAN) used 12 vCPU-minutes.", "A calculation may also rest on runs that weren't added for it."]}}